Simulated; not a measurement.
{"formula": "RbK(BH4)2", "space_group": "R-3m", "property": "lattice thermal conductivity", "of": {"temperature_K": 300}, "method": {"name": "the phonons' Boltzmann equation with three-phonon, four-phonon and isotope scattering, and wave-like tunnelling between branches, on forces from r²SCAN", "program": "The DFT code, phono3py 4.13 and FourPhonon 1.3, with our own scripts for the force constants", "known_error": "In our tests near 300 K, some in PBEsol, crystals that were too anharmonic for this method or had imaginary modes came out at 0.3 to 4 times the measured value."}, "notes": ["Rb and K are ordered here on sites with like surroundings, over which a real sample may mix them at random. The conductivity is the ordered model's. Scattering by disorder is left out, so the disordered alloy's may be several times lower, above all where it mixes unlike masses.", "Wavevectors q are in the reciprocal axes of the conventional cell.", "The remaining notes are on the crystal's structure and ground state.", "The gap in r²SCAN is typically 20 to 30% too narrow, by our tests."], "caution": "Some of these results are doubtful; see the notes after them.", "values": {"conductivity_W_per_m_K": null}, "structure": {"cell": {"a": 4.841, "c": 22.792}, "sites": [["Rb", "3a", 0, 0, 0], ["K", "3b", 0, 0, 0.5], ["B", "6c", 0, 0, 0.2447], ["H", "6c", 0, 0, 0.1909], ["H", "18h", 0.1375, 0.8625, 0.2628]], "relaxed_in": "r²SCAN", "starting_structure": "a calculated one, made by putting other elements into a structure from the Materials Project or the Crystallography Open Database and relaxing it with the learned potential PET-OMat"}, "ground_state": {"method": "r²SCAN", "program": "dft", "energy_above_hull_meV_per_atom": 1, "magnetic_order": "none"}, "notes_on_the_results": {"notes": ["The conductivity isn't settled, since the calculation gives its phonons a mean width of 30.7% of their frequencies, counting none as over 100%, which is too wide for the method, whose limit is 8%. That width may be the method's error, since the crystal has stiff bonds, with phonons up to 2396 cm⁻¹, and where such bonds swing, as in a molecular ion, this method can overstate four-phonon scattering. Without four-phonon scattering, whose calculated rates are unsure once they are so high, the mean width would be 2.9%. The fitted force constants give no imaginary phonon.", "The solution itself came to 2.27 W/(m K), as a mean over directions. That and the figures below may be far off, and count as no values. In our tests, crystals that were too anharmonic mostly came out at 0.4 to 0.9 times their measured conductivities, but CuI at 4 times. The force constants were fitted to the forces in 90 randomly displaced supercells, with Born charges found by perturbation theory with r²SCAN.", "By direction, the solution came to 2.16 W/(m K) in the plane of a and b, and 2.49 along c.", "The heat capacity is 1.56 MJ/(m³ K). In displacements as large as classical thermal motion's, the cubic forces are 20% of the harmonic ones. The strongest bonds set that figure, which says little of a loosely held atom. Over all the modes, most of which carry little heat, the phonons' widths are on average 30.7% of their frequencies, and would be 2.9% without four-phonon scattering. Four-phonon collisions make 27% of the scattering of those that carry the heat.", "Half of the heat is carried by phonons below 38 cm⁻¹, and nine tenths below 69, in a spectrum that reaches 2396 and whose widest gap runs from 1253 to 2345. Half is carried by free paths of over 21 nm, in modes that hold 0.98% of the heat capacity. Half is carried by phonons that are faster than 2.0 km/s, and half by those that live longer than 8.6 ps. These medians follow whichever modes still carry the heat, so more scattering can raise them.", "By frequency, 16% of the heat is carried below 20 cm⁻¹, and from there, in steps of 10 cm⁻¹, the shares are 16, 25, 15, 13, 5, 2, 2 and 2%, with 4% above 100. By branch, counted from the lowest at each wavevector, the first 6 carry 35, 24, 32, 3, 3 and 1%, and the other 30 together 2%.", "These are the 8 modes with the largest shares of the heat on this mesh of 729 wavevectors, each with its number of equivalent wavevectors, its frequency, speed and lifetime, and their joint share: branch 3 at q = (0, 0, 1/3), ×2, 17 cm⁻¹, 3.4 km/s, 130 ps, 8.7%; branch 1 at q = (1/9, 0, 1/3), ×6, 19 cm⁻¹, 2.1 km/s, 50 ps, 6.0%; branch 3 at q = (0, 1/9, 1/3), ×6, 38 cm⁻¹, 3.6 km/s, 14 ps, 5.1%; branch 2 at q = (1/9, 0, 1/3), ×6, 20 cm⁻¹, 1.9 km/s, 45 ps, 4.5%; branch 3 at q = (1/9, 0, 0), ×6, 36 cm⁻¹, 4.0 km/s, 6.6 ps, 3.6%; branch 2 at q = (1/9, 0, 0), ×6, 24 cm⁻¹, 2.9 km/s, 7.5 ps, 2.2%; branch 1 at q = (1/9, 0, 2/3), ×6, 24 cm⁻¹, 1.9 km/s, 28 ps, 2.1%; branch 1 at q = (1/9, 1/9, 1/3), ×12, 32 cm⁻¹, 2.0 km/s, 12 ps, 2.1%. The modes nearest Γ also stand for the longer waves that the mesh misses, so their shares, and those of the lowest frequencies, depend on the mesh. The four-phonon rates are sampled at random, so the lifetime and share of a mode that is scattered mostly that way can be far off.", "It would be 28% higher without four-phonon scattering, the same with one isotope of each element, and the same by relaxation times, which treat every collision as resisting the flow. Tunnelling between modes gives 40% of it, or 0.92 W/(m K), which is left out of the shares of the heat above. Our own correction for the longest sound waves, which phono3py's mesh samples poorly, gives 7% of the conductivity. In grains of 100 nm, whose walls scatter every phonon, it is 1.91 W/(m K), or 84% as much. That includes 0.92 W/(m K) of tunnelling, which was calculated again with the walls' scattering added to the modes' widths. Of the heat in those grains, tunnelling aside, half is carried below 43 cm⁻¹ and nine tenths below 82, and the lowest three branches carry 88%. With tunnelling, the conductivity within such a grain is 1.89 W/(m K) along a, 1.89 along b and 1.95 along c. Tunnelling isn't calculated again for the mean values without four-phonon scattering and with one isotope of each element, but is held at 0.92 W/(m K).", "By the fitted force constants, the lowest optical mode at Γ is 84 cm⁻¹, moving the atoms mostly perpendicular to c, with 59% of its kinetic energy on K and 38% on Rb; and the lowest mode of the waves that double the cell, at q = (0, 0, 3/2), is 50 cm⁻¹, moving the atoms mostly perpendicular to c, with 93% of its kinetic energy on Rb. A mode can be low because its atoms are heavy, so these shares needn't show which atom is held most loosely.", "At 300 K its phonons are strongly damped. Heat then also shifts their frequencies, which is left out, and can change the value by a third or more. The widths and the four-phonon share may be too high, and the conductivity too low, since the crystal has stiff bonds, with phonons up to 2396 cm⁻¹, and where such bonds swing, as in a molecular ion, this method can overstate four-phonon scattering. Hydrogen's zero-point motion is large, and its effect on the force constants is left out. In our test, r²SCAN gave LiH 1.5 times its measured conductivity, and NaH 3 times a pressed pellet's.", "A separate calculation of its harmonic spectrum, by frozen waves, found no imaginary mode at its own wavevectors."]}, "run_times": {"this_property": ["Drawing of randomly displaced supercells: 2 s on 4 vCPUs (AMD EPYC).", "r²SCAN single point, 60 runs: from 4 s (60 atoms, 8 k-points) to 18 s (36 atoms, 3×3×3 k-mesh) on 16 vCPUs, summing to 8.9 min.", "r²SCAN single point, 34 runs: from 7 s (36 atoms, 2×2×2 k-mesh) to 21 s (48 atoms, 2×2×2 k-mesh) on 4 vCPUs (Intel Xeon), summing to 7.7 min.", "r²SCAN DFPT permittivity and Born charges with their ground state (12 atoms, 64 k-points, further k-points of its own for the field's response): 5 s on 16 vCPUs (Intel Xeon).", "phono3py and FourPhonon, phonon Boltzmann transport with three-phonon scattering and randomly sampled four-phonon processes, after a fit of force constants to given forces (12 atoms, 729 three-phonon q-points): 3.5 min on 16 vCPUs (AMD EPYC).", "Together these used 3.8 vCPU-hours."]}}